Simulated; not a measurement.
{"title": "Ta dissolved in NiAl", "series": ["Guests in NiAl, on the Al site", "Guests in NiAl, on the Ni site", "Ta in intermetallic compounds, on a host atom's site"], "method": "Plane-wave PAW DFT in our DFT code, in a neutral periodic cell of the ideal crystal, of fixed size, at 0 K, with no zero-point energy or spin–orbit coupling. The learned potential PET-OMat-S 1.0 proposed starting structures, and gives none of the values. r²SCAN relaxed them with quicker settings: a 2×2×2 k-mesh, a smearing of 0.2 eV, coarser grids, larger cores for a host's late metals, and plane waves that fade out around 390 eV. r²SCAN's energies are single points at those structures, on a 6×6×6 mesh (interpolated from a coarser one) with that cutoff at 510 eV and a search for lower electronic and magnetic states, and are extrapolated from a smearing of 0.1 eV to none. PBEsol, RPBE and optB86b-vdW gave single points on the coarse mesh, with spin only where r²SCAN has moments and with those structures stretched to each one's own lattice, and take r²SCAN's correction for the mesh. Tantalum has 13 valence electrons.", "definitions": "A solution energy is that of putting one guest atom in the crystal, and is positive where that costs energy. The guest comes from body-centred cubic Ta. A removed host atom goes to a reservoir at either of two limits. Each is where the host meets that pure element (face-centred cubic Ni; face-centred cubic Al) or, if that comes first, where the other element's vacancies cost nothing. Each method has its own limits, which are named as in r²SCAN. These are outer bounds, which ignore antisites, the host's other compounds and any that the guest would form. A relaxation volume is by how much the defect would swell a free crystal, from the cell's pressure. The strain energy is roughly what that swelling would take off the solution energy, and hasn't been taken off. A route's highest saddle includes the making of any vacancy, and so is its activation energy in equilibrium, along its easiest direction. Routes and sites that aren't listed aren't compared, and may be lower.", "known_errors": "These solution energies haven't been checked against measurements. In compounds, activation energies were on average 51% off the measured ones, and 9 of 10 were too high. That misses our mark for the values. In tests, a final mesh 1.6 times as dense moved 9 solution energies by 0.03 eV on average (0.9% of their size, and 0.06 eV at most). Cells of twice the size moved 15 solution energies by 0.05 eV on average (1.4% of their size, and 0.19 eV at most). VASP in our DFT code's place moved 9 solution energies by 0.01 eV on average (0.3% of their size, and 0.03 eV at most).", "doubts": ["Some of these results are doubtful; see the notes after them."], "host": {"name": "NiAl", "structure": "CsCl type", "space_group": "Pm-3m (221)", "r²SCAN lattice constants, Å": [2.864, 2.864, 2.864], "r²SCAN bulk modulus, GPa": 176, "supercell": "108 sites, at least 12.15 Å from their images", "formation energy, eV per atom": {"r²SCAN": -0.67, "PBEsol": -0.67, "RPBE": -0.64, "optB86b-vdW": -0.66}, "r²SCAN mean Bader charges, e": {"Ni": -1.94, "Al": 1.94}, "r²SCAN chemical potentials, in eV from the pure elements'": {"Ni-rich": {"Ni": 0.0, "Al": -1.34}, "Al-rich (where Ni vacancies cost nothing)": {"Ni": -1.06, "Al": -0.29}}}, "sites": {"on the Ni site": {"solution energy, eV": {"against pure Ni": {"r²SCAN": 3.02, "PBEsol": 2.97, "RPBE": 2.71, "optB86b-vdW": 2.88}, "Ni-rich": {"r²SCAN": 3.02, "PBEsol": 2.97, "RPBE": 2.71, "optB86b-vdW": 2.88}, "Al-rich (where Ni vacancies cost nothing)": {"r²SCAN": 1.96, "PBEsol": 1.86, "RPBE": 1.67, "optB86b-vdW": 1.81}}, "agreement": "r²SCAN, PBEsol, RPBE and optB86b-vdW put its value against pure Ni from 2.71 to 3.02 eV, a spread of 10% of r²SCAN's value.", "in r²SCAN": {"guest's nearest atoms' distances, Å": {"Al": [2.61, 2.61, 2.61, 2.61, 2.61, 2.61, 2.61, 2.61], "Ni": [2.85, 2.86, 2.86, 2.86, 2.86, 2.86]}, "guest's Bader charge, e": -1.58, "guest's Bader volume, Å³": 22.5, "guest's moment, μB": 0.71, "relaxation volume, Å³": 12.5, "those distances in the perfect crystal, Å": {"Al": [2.48, 2.48, 2.48, 2.48, 2.48, 2.48, 2.48, 2.48], "Ni": [2.86, 2.86, 2.86, 2.86, 2.86, 2.86]}, "guest's distance from the site, Å": 0.0, "largest move of a host atom, Å": 0.13, "strain energy of the fixed cell, eV": 0.07, "atoms around the guest (x y z from it, Å)": "Al -1.51 -1.51 -1.50; Al -1.51 -1.51 1.50; Al 1.51 -1.51 -1.50; Al -1.51 1.51 -1.50; Al 1.51 -1.51 1.50; Al 1.51 1.51 1.50; Al -1.51 1.51 1.50; Al 1.51 1.51 -1.50; Ni 0.00 0.00 -2.85; Ni 0.00 0.00 2.86; Ni -2.86 0.00 0.00; Ni 0.00 -2.86 0.00; Ni 2.86 0.00 0.00; Ni 0.00 2.86 0.00"}}, "on the Al site": {"solution energy, eV": {"against pure Al": {"r²SCAN": 1.38, "PBEsol": 1.31, "RPBE": 1.21, "optB86b-vdW": 1.3}, "Ni-rich": {"r²SCAN": 0.04, "PBEsol": -0.03, "RPBE": -0.06, "optB86b-vdW": -0.01}, "Al-rich (where Ni vacancies cost nothing)": {"r²SCAN": 1.1, "PBEsol": 1.08, "RPBE": 0.98, "optB86b-vdW": 1.05}}, "agreement": "r²SCAN, PBEsol, RPBE and optB86b-vdW put its value against pure Al from 1.21 to 1.38 eV, a spread of 12% of r²SCAN's value.", "in r²SCAN": {"guest's nearest atoms' distances, Å": {"Ni": [2.5, 2.5, 2.5, 2.5, 2.5, 2.5, 2.5, 2.5], "Al": [2.9, 2.9, 2.9, 2.9, 2.9, 2.9]}, "guest's Bader charge, e": 1.14, "guest's Bader volume, Å³": 12.9, "guest's moment, μB": 0.0, "relaxation volume, Å³": 7.0, "those distances in the perfect crystal, Å": {"Ni": [2.48, 2.48, 2.48, 2.48, 2.48, 2.48, 2.48, 2.48], "Al": [2.86, 2.86, 2.86, 2.86, 2.86, 2.86]}, "guest's distance from the site, Å": 0.0, "largest move of a host atom, Å": 0.04, "strain energy of the fixed cell, eV": 0.02, "atoms around the guest (x y z from it, Å)": "Ni 1.45 1.44 1.45; Ni 1.45 -1.44 1.45; Ni -1.45 1.44 1.45; Ni -1.44 -1.44 1.45; Ni -1.44 -1.44 -1.45; Ni 1.44 -1.44 -1.45; Ni 1.45 1.44 -1.45; Ni -1.45 1.44 -1.45; Al 0.00 0.00 2.90; Al 0.00 0.00 -2.90; Al 0.00 -2.90 0.00; Al 0.00 2.90 0.00; Al -2.90 0.00 0.00; Al 2.90 0.00 0.00"}}}, "compared": {"Ni-rich": {"lowest of these sites": {"r²SCAN": "Al site", "PBEsol": "Al site", "RPBE": "Al site", "optB86b-vdW": "Al site"}, "each route's highest saddle over the guest on its lowest site, eV": {"by Ni vacancies": {"r²SCAN": 6.69, "PBEsol": 6.61, "RPBE": 6.04, "optB86b-vdW": 6.28}, "by Al vacancies": {"r²SCAN": 2.77, "PBEsol": 2.64, "RPBE": 2.41, "optB86b-vdW": 2.46}}, "lowest of these routes": {"r²SCAN": "by Al vacancies", "PBEsol": "by Al vacancies", "RPBE": "by Al vacancies", "optB86b-vdW": "by Al vacancies"}}, "Al-rich (where Ni vacancies cost nothing)": {"lowest of these sites": {"r²SCAN": "Al site", "PBEsol": "Al site", "RPBE": "Al site", "optB86b-vdW": "Al site"}, "each route's highest saddle over the guest on its lowest site, eV": {"by Ni vacancies": {"r²SCAN": 3.52, "PBEsol": 3.26, "RPBE": 2.92, "optB86b-vdW": 3.09}, "by Al vacancies": {"r²SCAN": 3.82, "PBEsol": 3.76, "RPBE": 3.45, "optB86b-vdW": 3.52}}, "lowest of these routes": {"r²SCAN": "by Ni vacancies", "PBEsol": "by Ni vacancies", "RPBE": "by Ni vacancies", "optB86b-vdW": "by Ni vacancies"}}}, "notes_on_the_results": {"doubts": ["The route by Ni vacancies has doubts, which its own record lists.", "The route by Al vacancies has doubts, which its own record lists."]}, "run_times": ["r²SCAN relaxation of the perfect supercell, in our DFT code (108 atoms): 32 s on 16 vCPUs (AMD EPYC).", "r²SCAN single points at the full cutoff, on the fine mesh with a search for lower electronic states, and on the coarse mesh, in our DFT code, 3 runs (108 atoms): 1,017 to 1,424 s each on 16 vCPUs (AMD EPYC).", "single points in PBEsol, RPBE, optB86b-vdW, in our DFT code, 3 runs (108 atoms): 93 to 1,273 s each on 8 vCPUs (AMD EPYC).", "relaxations of a reference crystal or molecule in each functional, in our DFT code, 8 runs (1 to 4 atoms): 4 to 18 s each on 8 vCPUs (AMD EPYC).", "a search for single sites' forms with the learned potential PET-OMat-S 1.0, which only proposes structures, 2 runs (108 atoms): 87 to 90 s each on 4 vCPUs (AMD EPYC).", "r²SCAN relaxations of one site, in our DFT code, 2 runs (108 atoms): 146 to 194 s each on 8 vCPUs (AMD EPYC)."]}